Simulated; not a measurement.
{"formula": "TiO2", "space_group": "P4_2/mnm", "property": "the elastic constants, and the bulk, shear and Young's moduli", "method": {"name": "small strains, starting from the crystal as relaxed in BLYP", "program": "our DFT code", "run_in": "BLYP", "as_run": ["Our DFT code strained the relaxed crystal, in BLYP."], "in_general": "The cell is strained slightly along each independent direction, its atoms are relaxed, and the elastic constants are read from the stresses, in the ground state's own method and magnetic order. The moduli are Hill's means for a dense polycrystal at 0 K. They say how a perfect crystal gives at first, and nothing of when it yields or breaks. Our DFT code, VASP or ABINIT gives the forces and stresses, and our own scripts fit the constants to them. Outside our DFT code they also relax the atoms, and they correct VASP's stress for its cutoff."}, "notes": ["Our DFT code strained the relaxed crystal, in BLYP."], "values": {"bulk_modulus_in_GPa": 195, "shear_modulus_in_GPa": 108, "Young's_modulus_in_GPa": 274}, "structure": {"cell": {"a": 4.685, "c": 2.985}, "sites": [["Ti", "2a", 0, 0, 0], ["O", "4f", 0.3056, 0.3056, 0]], "relaxed_in": "BLYP", "starting_structure": "a measured one from the Crystallography Open Database"}, "notes_on_the_results": {"notes": ["Elastic constants in GPa (atoms relaxed under strains of about 1%, x along a and y in the plane of a and b): C₁₁ = 247, C₁₂ = 152, C₁₃ = 138, C₃₃ = 457, C₄₄ = 113, C₆₆ = 201.", "A polycrystal, by Hill's mean: bulk modulus 195 GPa, shear modulus 108 GPa, Young's modulus 274 GPa, Poisson's ratio 0.27."]}, "run_times": {"this_calculation": ["Our DFT code, BLYP relaxation in a fixed cell for the elastic constants, 4 runs (6 atoms, 252 k-points): from 5 s to 7 s (both of those: 3 steps) on 4 vCPUs, summing to 23 s."]}}